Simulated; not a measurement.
{"formula": "Cs2RbInP2", "space_group": "Ibam", "property": "point defect", "of": {"defect": "Mg on In's site"}, "method": {"name": "r²SCAN+rVV10 supercell at one k-point, searched from several starting structures in PBEsol, corrected for its size, and set against HSE06's band edges", "program": "VASP 6.6.1, with our DFT code for the band edges and the permittivity, and pydefect 0.10.1 for the correction", "known_error": "Twenty-four acceptors' levels were 0.26 eV from measured ones on average, and mostly too deep, and localised holes were up to 0.8 eV too deep; formation energies were 0.5 eV off for Schottky and Frenkel pairs, nearly all in halides, and a like calculation of neutral oxygen vacancies was 0.8 eV off."}, "notes": ["Charges from +1 to −1 were calculated, in a supercell of 48 atoms whose images lie 10.4 Å apart. There, at one mean-value k-point, away from Γ, VASP relaxed eleven defect structures with PBEsol, and then, with r²SCAN+rVV10, the best at each charge that the defect held. A relaxation stops, often at its first step in the second functional, once it is predicted to gain under 4 meV more in the first or 8 meV in the second, and that gain is counted. One that runs out of steps may have up to 50 meV left. The size correction (after Kumagai and Oba) uses a static permittivity of 9.5 to 14.1 by axis.", "Only the nearest neighbours are listed, so longer bonds may be left out.", "The remaining notes are on the crystal's structure and ground state.", "The gap in r²SCAN+rVV10 is typically 20 to 30% too narrow, by our tests."], "caution": "Some of these results are doubtful; see the notes after them.", "values": {"host_band_gap_eV": 1.55, "stable_charges": [0, -1], "further_charges_may_be_stable": true, "transition_levels": [{"charges": "0/-1", "above_valence_band_eV": 0.5, "below_conduction_band_eV": 1.05, "kind": "hole localised at the defect"}], "formation_energy_with_fermi_level_at_valence_band_top_eV": {"+1": 1.27, "0": 1.0, "-1": 1.5}, "formation_energy_with_fermi_level_in_mid_gap_eV": 0.72, "growth_for_these_energies": {"favours_the_defect": "most", "chemical_potentials_from_elements_at_0_K_eV": {"Mg": -1.24, "In": -0.66}, "in_equilibrium_with": ["solid Cs₅P₄ from Alexandria", "solid Cs₆InP₃ (structure by analogy)", "solid CsRb₄P₄ from OQMD", "solid RbMgP (structure by analogy)"]}, "unpaired_electrons": {"0": 1, "-1": 0}}, "structure": {"cell": {"a": 7.793, "b": 15.658, "c": 6.931}, "sites": [["Cs", "8j", 0.2345, 0.3218, 0], ["Rb", "4a", 0, 0, 0.25], ["In", "4b", 0.5, 0, 0.25], ["P", "8j", 0.1808, 0.5909, 0]], "relaxed_in": "r²SCAN+rVV10", "starting_structure": "a calculated one from the Alexandria database"}, "ground_state": {"method": "r²SCAN+rVV10", "program": "our DFT code", "energy_above_hull_meV_per_atom": 0, "magnetic_order": "none"}, "notes_on_the_results": {"notes": ["Aligned by the mean electrostatic potential, HSE06's valence-band top lies 0.30 eV below r²SCAN+rVV10's, and its conduction-band bottom 0.11 eV above r²SCAN+rVV10's, whose gap is 1.14 eV with the supercell's settings. Unless it is said below, a deep level stays put while those edges move, so its depth changes by that edge's shift.", "At the level (0/−1) the hole is localised on a pair of P that were 4.52 Å apart. Its energy is taken from the orbital that it empties, in the distorted cell with that orbital filled, since r²SCAN would spread it out, and moves with the valence-band top from r²SCAN to HSE06. In our tests holes that spread this far over their neighbours came out 0.2 to 0.3 eV too deep in a cell of the usual size. It isn't known whether the defect can turn positive, since no starting structure put a second hole into the first one's distortion.", "At a charge of −1, it has 4 P at 2.67 Å, where In had 4 P at 2.65 Å. At a charge of 0 the defect has the localised hole. It is shared by two P, which close from 4.52 to 4.37 Å and hold 33% and 24% of its orbital.", "At a charge of +1 it or the atoms near it can rearrange, but the best such structure that was found misses being stable by 0.27 eV where it comes nearest: it has 4 P at 2.55 Å, where In had 4 P at 2.65 Å, and lies 0.6 Å off the site, and 2 P atoms have moved 1.1 Å off their sites, and two P have formed a bond of 2.33 Å.", "The following capture's numbers are only for information, and aren't settled, since the carrier is loosely trapped, and in GaN such a one's emission came out 0.8 eV too low. At a charge of 0 the defect can capture an electron from the conduction-band bottom, which frees 1.05 eV. The atoms then move, by 3.6 amu^½ Å in mass-weighted distance, and give 0.28 eV to phonons, so the emission peaks at 0.77 eV. Of that relaxation, 0.12 eV is the correction for the cell's size, mostly for the ions' polarisation beyond it. The motion and its forces are only those within the cell. By the forces that set off that motion, the phonons' mean energy is 19 meV, and so the Huang–Rhys factor is 15. That makes the band 0.17 eV wide at half its height in the cold, and 0.29 eV at 300 K. The two states' parabolas cross 0.52 eV up, which is the classical barrier to capture without light. Any error in HSE06's gap passes into these energies.", "With the Fermi level less than 0.06 eV below the conduction-band bottom its energy is below zero, so it would form until it had pushed the Fermi level back."]}, "run_times": {"this_property": ["Our DFT code, r²SCAN single point, 2 runs (12 atoms): 11 s (24 k-points) and 16 s (96 k-points) on 4 vCPUs (Intel Xeon).", "Our DFT code, r²SCAN single point with band energies, 3 runs (12 atoms): from 14 s (48 k-points, bands at 4 k-points) to 22 s (24 k-points, bands at 30 k-points) on 4 vCPUs (Intel Xeon), summing to 52 s.", "Our DFT code, HSE06 single point with band energies (12 atoms, 32 k-points, bands at 2 k-points): 1.7 min on 16 vCPUs (AMD EPYC).", "Our DFT code, r²SCAN DFPT Γ-point phonons, permittivity and Born charges with their ground state (12 atoms, 48 k-points, further k-points of its own for the field's response): 43 s on 16 vCPUs (AMD EPYC).", "pydefect, finite-size charge corrections, 15 runs: 2 to 4 s each on 4 vCPUs, summing to 48 s.", "Its runs, timed or not, include those on the perfect crystal, and any on an element, but not those behind its hull of competing phases."]}}